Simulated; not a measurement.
{"series": "Capture at the levels of F_O–F_O in α-quartz SiO₂", "what_changes": "the charge", "about": "These values are gathered from the members' own records, and the series may have further members that aren't given here. A pair of members is compared in the methods that have both. The methods disagree on it if two put it in opposite orders, each by more than any stated margin, and it's otherwise too close to tell if one is within that margin. Signs are counted likewise. A percentage is null where the mean size is within the margin. Agreement between methods doesn't show that they're right.", "quantities": [{"quantity": "the level above the valence band, in eV", "methods_and_checks": ["DFT, in supercells of 120 to 224 sites, with the screened hybrid HSE06, r²SCAN with 1/ε∞ of exact exchange (DD-r²SCAN), the middle-range hybrid HISS and plain r²SCAN. Each has its own band edges and its own curves, along the line between the two charges' minima. A small v is a vacancy. HSE06's levels passed their lab check, missing 55 measured ones, mostly in Si, Ge and GaN, by 0.13 eV on average (10% of the gap), while HISS's and r²SCAN's failed it. HSE06's differences within a host missed by 0.14 eV, nearly their own mean size, its only three in oxides were about 0.4 eV too shallow, and no gate oxide or silicon nitride was checked."], "members": [{"member": "(+2/+1)", "note": "+1 is never the stable charge. Its own record has further notes.", "HSE06": 4.87, "DD-r²SCAN": 6.49, "HISS": 5.62, "r²SCAN": 3.91}, {"member": "(+1/0)", "note": "+1 is never the stable charge. Its own record has further notes. In F_O–F_O(+1), F has left its site. In F_O–F_O(0), F has left its site.", "HSE06": 1.93, "DD-r²SCAN": 3.69, "HISS": 2.62, "r²SCAN": 1.19}], "agreement": {"margin": 0.03, "all methods": {"on_each_member's_sign": {"disagree": 0}, "on_each_pair's_order": {"disagree": 0}}, "DD-r²SCAN against HSE06": {"on_each_member's_sign": {"disagree": 0}, "on_each_pair's_order": {"disagree": 0}, "mean_difference": 1.69, "mean_absolute_difference_as_percent_of_the_mean_size": 49.7, "mean_absolute_difference_in_changes_between_members_as_percent_of_their_mean_size": 4.8}, "HISS against HSE06": {"on_each_member's_sign": {"disagree": 0}, "on_each_pair's_order": {"disagree": 0}, "mean_difference": 0.72, "mean_absolute_difference_as_percent_of_the_mean_size": 21.2}, "r²SCAN against HSE06": {"on_each_member's_sign": {"disagree": 0}, "on_each_pair's_order": {"disagree": 0}, "mean_difference": -0.85, "mean_absolute_difference_as_percent_of_the_mean_size": 25.0, "mean_absolute_difference_in_changes_between_members_as_percent_of_their_mean_size": 7.5}}}, {"quantity": "the mean of the two charges' relaxation energies, in eV", "methods_and_checks": ["DFT, in supercells of 120 to 224 sites, with the screened hybrid HSE06, r²SCAN with 1/ε∞ of exact exchange (DD-r²SCAN), the middle-range hybrid HISS and plain r²SCAN. Each has its own band edges and its own curves, along the line between the two charges' minima. A small v is a vacancy. These missed their lab check: 20 in HSE06, mostly in GaN, were too large by 0.17 eV on average (53% of their mean), as an offset and not a factor, though changes within a host were good to 28%."], "members": [{"member": "(+2/+1)", "note": "+1 is never the stable charge. Its own record has further notes. HSE06's, DD-r²SCAN's, HISS's and r²SCAN's rest on an extended curve.", "HSE06": 3.11, "DD-r²SCAN": 3.59, "HISS": 3.49, "r²SCAN": 2.85}, {"member": "(+1/0)", "note": "+1 is never the stable charge. Its own record has further notes. In F_O–F_O(+1), F has left its site. In F_O–F_O(0), F has left its site. r²SCAN's rests on an extended curve.", "HSE06": 2.54, "DD-r²SCAN": 2.92, "HISS": 2.79, "r²SCAN": 2.43}], "agreement": {"margin": 0.03, "all methods": {"on_each_member's_sign": {"disagree": 0}, "on_each_pair's_order": {"disagree": 0}}, "DD-r²SCAN against HSE06": {"on_each_member's_sign": {"disagree": 0}, "on_each_pair's_order": {"disagree": 0}, "mean_difference": 0.43, "mean_absolute_difference_as_percent_of_the_mean_size": 15.2, "mean_absolute_difference_in_changes_between_members_as_percent_of_their_mean_size": 17.5}, "HISS against HSE06": {"on_each_member's_sign": {"disagree": 0}, "on_each_pair's_order": {"disagree": 0}, "mean_difference": 0.315, "mean_absolute_difference_as_percent_of_the_mean_size": 11.2, "mean_absolute_difference_in_changes_between_members_as_percent_of_their_mean_size": 22.8}, "r²SCAN against HSE06": {"on_each_member's_sign": {"disagree": 0}, "on_each_pair's_order": {"disagree": 0}, "mean_difference": -0.185, "mean_absolute_difference_as_percent_of_the_mean_size": 6.5, "mean_absolute_difference_in_changes_between_members_as_percent_of_their_mean_size": 26.3}}}, {"quantity": "the classical barrier to capturing an electron, in eV, where the level is in the gap and the curves give one under 2.5", "methods_and_checks": ["DFT, in supercells of 120 to 224 sites, with the screened hybrid HSE06, r²SCAN with 1/ε∞ of exact exchange (DD-r²SCAN), the middle-range hybrid HISS and plain r²SCAN. Each has its own band edges and its own curves, along the line between the two charges' minima. A small v is a vacancy. These missed their lab check: half of 16 in HSE06 were 0.12 to 2.3 eV where the measured activation energy is under 0.09, so a high one doesn't show that the real capture is slow."], "members": [{"member": "(+2/+1)", "note": "+1 is never the stable charge. Its own record has further notes. HSE06's, DD-r²SCAN's, HISS's and r²SCAN's rest on an extended curve.", "HSE06": 0.03, "DD-r²SCAN": 0.0, "HISS": 0.05, "r²SCAN": 0.02}, {"member": "(+1/0)", "note": "+1 is never the stable charge. Its own record has further notes. In F_O–F_O(+1), F has left its site. In F_O–F_O(0), F has left its site."}]}, {"quantity": "the classical barrier to capturing a hole, in eV, where the level is in the gap and the curves give one under 2.5", "methods_and_checks": ["DFT, in supercells of 120 to 224 sites, with the screened hybrid HSE06, r²SCAN with 1/ε∞ of exact exchange (DD-r²SCAN), the middle-range hybrid HISS and plain r²SCAN. Each has its own band edges and its own curves, along the line between the two charges' minima. A small v is a vacancy. These missed their lab check: half of 16 in HSE06 were 0.12 to 2.3 eV where the measured activation energy is under 0.09, so a high one doesn't show that the real capture is slow."], "members": [{"member": "(+2/+1)", "note": "+1 is never the stable charge. Its own record has further notes."}, {"member": "(+1/0)", "note": "+1 is never the stable charge. Its own record has further notes. In F_O–F_O(+1), F has left its site. In F_O–F_O(0), F has left its site. r²SCAN's rests on an extended curve.", "HSE06": 0.0, "HISS": 0.04, "r²SCAN": 0.08}]}]}